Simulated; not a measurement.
{"formula": "Sc2VGaN", "space_group": "P4/mmm", "property": "orbital make-up of the electronic states", "method": {"name": "r²SCAN, with Löwdin's projections of the states", "program": "our DFT code", "known_error": "In our tests on 61 crystals, our DFT code and VASP agreed within 0.05 eV on a centre and 1 point on a share nine times in ten, but another choice of orbitals often changes a share by 10 to 60% of itself, and typically moves a centre by 0.1 eV, or by 0.3 for an early metal's d and 0.7 for a metal's p."}, "notes": ["Our DFT code projects the states on free atoms' orbitals, made orthogonal by Löwdin's method, and our own script averages over energy, so counts and shares are approximate.", "A shell's centre is the mean energy of the middle 80% of its filled states, over all its element's atoms, and its marks are the means around their 10% and 90% points. Its count includes its share of the bonds, so a formally empty shell has one too.", "What a shell has below the lowest energy that is counted, as in the 2s bands of N, O and F, is left out, so its count can be short.", "Energies are from the Fermi level, and states are counted down to −12 eV, or −17 for Ga 4s. A shell may have gaps between its marks, so its centre is a mean and needn't be a level. Weight in a distant band can pull a mark far out, and the centre too.", "Densities of states are of both spins, and are converged to about 5%, except beside narrow peaks and in dips. Those at the Fermi level are averaged over about 0.1 eV, so beside a steep edge they take in its tail.", "The rest of the states lies in shells that aren't named, such as most elements' outer s, or in no orbital, as between the atoms. Most metals' empty p shells aren't projected on, so their neighbours' counts and shares take in part of that weight.", "The d shell of Sc is wide enough to take in part of the neighbours' states, so its weight in the filled states and at the Fermi level can be too high.", "The remaining notes are on the crystal's structure and ground state.", "r²SCAN can give a metal moments that are too large, or that the real one lacks, and can choose the wrong order."], "structure": {"cell": {"a": 4.358, "c": 4.045}, "sites": [["Sc", "2e", 0, 0.5, 0.5], ["V", "1a", 0, 0, 0], ["Ga", "1c", 0.5, 0.5, 0], ["N", "1b", 0, 0, 0.5]], "relaxed_in": "r²SCAN", "starting_structure": "a calculated one from the Alexandria database"}, "values": {"filled_shells": {"Sc 3d": {"electrons_per_atom": 1.8, "centre_eV": -2.38, "lower_mark_eV": -5.7, "upper_mark_eV": -0.4}, "V 3d": {"electrons_per_atom": 3.7, "centre_eV": -1.55, "lower_mark_eV": -4.9, "upper_mark_eV": -0.3}, "Ga 4s": {"electrons_per_atom": 1.2, "centre_eV": -6.69, "lower_mark_eV": -7.5, "upper_mark_eV": -4.7}, "Ga 4p": {"electrons_per_atom": 2.8, "centre_eV": -2.04, "lower_mark_eV": -4.0, "upper_mark_eV": -1.2}, "N 2p": {"electrons_per_atom": 4.2, "centre_eV": -4.69, "lower_mark_eV": -5.9, "upper_mark_eV": -3.3}}, "states_at_the_fermi_level_per_eV_per_atom": 0.47, "mean_states_per_eV_per_atom_in_ranges_from_the_fermi_level": {"−1.5 to 0 eV": 0.62, "−0.3 to 0 eV": 0.59, "0 to 0.3 eV": 0.37, "0 to 1.5 eV": 0.54}, "shares_at_the_fermi_level_percent": {"Sc 3d": 44, "V 3d": 41, "Ga 4p": 6, "N 2p": 2, "the rest": 6}, "states_at_the_fermi_level_per_eV_per_atom_of_its_element": {"Sc 3d": 0.52, "V 3d": 0.97, "Ga 4s": 0.009, "Ga 4p": 0.14, "N 2p": 0.052}}, "ground_state": {"method": "r²SCAN", "program": "our DFT code", "energy_above_hull_meV_per_atom": 72, "magnetic_order": "antiferromagnetic"}, "notes_on_the_results": {"notes": ["Within 1.5 eV of the Fermi level the density of states, per eV and atom and averaged over about 0.1 eV, is highest (1.24) at the upper end of that range. Within 1.5 eV of the Fermi level it is lowest (0.24) at +0.50 eV."]}, "run_times": {"this_property": ["Our DFT code, r²SCAN single point with density of states (10 atoms, 320 k-points, 1,800-point k-mesh for the density of states, spin-polarised): 21 s on 16 vCPUs (Intel Xeon)."]}}